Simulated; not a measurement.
{"formula": "CaTa4O11", "space_group": "P6_322", "property": "relaxed structure and ground state", "method": {"name": "PBE", "program": "dft", "in_general": "The crystal is relaxed with density functional theory in a plane-wave PAW code, using PBE, a GGA functional, with spin. DFT starts from a learned potential's guess (PET-MAD or PET-OMat) where that lies near the starting structure, and from the starting structure too where the guess goes far. A few collinear magnetic orders are tried wherever a moment survives, and the relaxation keeps the starting symmetry unless such an order lowers it. All this is at 0 K, for perfectly ordered crystals, without zero-point energy, spin–orbit coupling, a Hubbard U or long-range dispersion forces."}, "structure": {"cell": {"a": 6.274, "c": 12.367}, "sites": [["Ca", "2c", "1/3", "2/3", 0.25], ["Ta", "2d", "1/3", "2/3", 0.75], ["Ta", "6g", 0.6425, 0, 0], ["O", "4f", "1/3", "2/3", 0.0339], ["O", "6g", 0.2442, 0, 0], ["O", "12i", 0.0548, 0.4343, 0.6557]], "relaxed_in": "PBE", "starting_structure": "a measured one from the Crystallography Open Database", "before_relaxation": {"space_group": "P6_322", "cell": {"a": 6.217, "c": 12.271}, "sites": [["Ca", "2c", "1/3", "2/3", 0.25], ["Ta", "2d", "1/3", "2/3", 0.75], ["Ta", "6g", 0.6411, 0, 0], ["O", "4f", "1/3", "2/3", 0.038], ["O", "6g", 0.25, 0, 0], ["O", "12i", 0.059, 0.43, 0.656]]}}, "values": {"volume_Å3_per_atom": 13.17, "density_g_per_cm3": 7.4, "formation_energy_eV_per_atom": -2.945, "band_gap_eV": 3.6, "least_direct_gap_eV": 3.67, "magnetic_order": "none"}, "measured": ["Measured at an unlisted temperature: a = 6.217 Å and c = 12.271 Å (Isobe et al., Acta Crystallographica B 31, 908, 1975; COD 2106525). The relaxed volume is 2.6% larger. In the measured cell, the relaxed fractional coordinates put every atom within 0.05 Å of its measured place."], "notes_on_the_results": {"notes": ["Relaxed CaTa₄O₁₁: space group P6_322, 32 atoms in the primitive cell, 13.17 Å³ per atom, 7.40 g/cm³", "Neighbours: Ca has 8 O (6 at 2.48 and 2 at 2.67 Å). Ta1 has 6 O at 2.00 Å [TaO₆ octahedron, angles 82 to 102°]. Ta2 has 7 O (6 at 1.97 to 2.06 and 1 at 2.50 Å) [TaO₇ pentagonal bipyramid]. O1 has 3 Ta at 2.06 Å and 1 Ca at 2.67 Å. O2 has 3 Ta (2 at 1.99 and 1 at 2.50 Å, the nearest two 156° apart). O3 has 2 Ta at 1.97 and 2.00 Å (137° apart) and 1 Ca at 2.48 Å. The shortest Ta–Ta distance is 3.50 Å and Ca–Ta 3.62 Å.", "Formation energy: −2.945 eV per atom, from fcc Ca (space group Fm-3m), bcc Ta (space group Im-3m) and O₂ molecules.", "Magnetism: no moments survive from a start with parallel spins.", "Band gap (PBE): 3.60 eV, indirect, from A to a point near k = (0.32, 0.32, 0.2). The least direct gap is 3.67 eV, at a point near k = (0, 0, 0.25). Here k is in the reciprocal axes of the conventional cell."]}, "run_times": {"this_calculation": ["The learned potential PET-MAD, first guess at the structure, which DFT may not use (32 atoms): 18 s on 4 vCPUs (AMD EPYC).", "PBE single point, 2 runs (32 atoms): 30 s (32 k-points, spin-polarised) and 36 s (108 k-points) on 4 vCPUs (AMD EPYC).", "PBE relaxation (32 atoms, 32 k-points, 6 steps): 32 s on 4 vCPUs (AMD EPYC).", "PBE single point with band energies (32 atoms, 32 k-points, bands at 41 k-points): 12 s on 16 vCPUs (AMD EPYC).", "PBE single point with band energies, 2 runs (32 atoms, 32 k-points): 21 s (bands at 12 k-points) and 31 s (bands at 21 k-points) on 4 vCPUs (AMD EPYC).", "Together these used 14 vCPU-minutes."]}}